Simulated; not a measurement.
{"formula": "GdFe2Si2", "space_group": "I4/mmm", "property": "Mössbauer parameters", "of": {"nucleus": "155Gd"}, "method": {"name": "r²SCAN", "program": "dft", "known_error": "In our tests its isomer shifts missed 17 measured ones by 0.02 mm/s on average, of a range of 0.7."}, "notes": ["The parameters are for atoms at rest. Velocities are for the γ ray of 86.5 keV. The coupling is eQVzz, for the ground level's tabulated quadrupole moment Q of +1270 mb (Stone, IAEA, INDC(NDS)-0833, 2021).", "The isomer shift is against a source in SmPd₃, from the density at the nucleus by a straight line that is fitted to the measured shifts of 17 sites. Thirteen of those sites are in closely related silicides, and none is in an oxide. In our tests on three metals, Vzz was 0.4 to 1.6 times the measured one.", "Spin–orbit coupling is left out, which can move the gradients at and beside Gd. In our tests it moved some heavy elements' by next to nothing, and Bi's in Bi₂Se₃ by over half.", "The gradients are those of the magnetic state, whose order, uneven filling of the orbitals or slight distortion can give a site a gradient or an asymmetry that the structure's symmetry forbids.", "The remaining notes are on the crystal's structure and ground state.", "r²SCAN can give a metal moments that are too large, or that the real one lacks, and can choose the wrong order."], "structure": {"cell": {"a": 3.88, "c": 10.48}, "sites": [["Gd", "2a", 0, 0, 0], ["Fe", "4d", 0, 0.5, 0.25], ["Si", "4e", 0, 0, 0.3842]], "relaxed_in": "r²SCAN", "starting_structure": "a calculated one from the Materials Project"}, "values": {"sites": {"Gd": {"isomer_shift_mm_per_s": 0.5, "quadrupole_coupling_mm_per_s": -1.24, "Vzz_1e21_V_per_m2": -2.81, "asymmetry": 0, "Vzz_axis": "along c"}}}, "ground_state": {"method": "r²SCAN", "program": "dft", "energy_above_hull_meV_per_atom": 0, "magnetic_order": "ferromagnetic"}, "notes_on_the_results": {"notes": ["No hyperfine field is given, since in our tests at Eu and Gd its contact part was 3 to 8 times the whole measured field."]}, "run_times": {"this_property": ["r²SCAN single point with electric field gradients (5 atoms, 5,400 k-points, spin-polarised): 43 s on 16 vCPUs (AMD EPYC).", "r²SCAN single point with electric field gradients (5 atoms, 2,304 k-points, spin-polarised): 65 s on 4 vCPUs (AMD EPYC).", "Together these used 16 vCPU-minutes."]}}